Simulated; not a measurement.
{"material": "amorphous Al₀.₆Sc₀.₄O₁.₂₉N₀.₁₄ on monolayer WS₂", "family": "amorphous insulators on monolayer channels", "design": {"channel": "WS2", "host": "Al", "guest": "Sc", "share": 0.4, "nitrogen": 0.1}, "what": "one periodic stack of amorphous Al₀.₆Sc₀.₄O₁.₂₉N₀.₁₄ and monolayer WS₂, with two interfaces", "formula": "Al33Sc22W12H8N9O73S24", "method": "A stack is periodic, with one perfect trigonal prismatic sheet of 12 formula units between the two faces of a film of the insulator. The film was melted and quenched alone by the learned potential PET-MAD, with every mass set to 25 u, and four hydrogens on each face, which extra anions balance (two H₂O in an oxide). Restraints kept it within 21 Å, the anions apart, and each hydrogen on an anion near its face. That potential, with D3's dispersion, laid the sheet on the film and set the stack's height. Then r²SCAN+rVV10 relaxed its atoms for up to about eight steps at Γ, and r²SCAN at one other k-point lined up the sheet and the film's middle by the potentials at their atoms. The insulator's edges are medians over 6 cells of the glass alone, which PET-MAD quenched and r²SCAN relaxed. They are from PBE0 with 1/ε∞ of exact exchange, in one snapshot of PET-MAD's zero-point and 300 K vibrations. The sheet is cut from the 2H crystal, as r²SCAN+rVV10 relaxes that. Its edges are the free sheet's in HSE06, each moved as spin–orbit coupling moves r²SCAN's. The code is our DFT code, but for the crystal, the spin–orbit shifts and the glass's ε∞, which are VASP's.", "check_against_measurements": {"summary": "This method failed its check, against 20 barriers for holes by photoemission on MoS₂ and WS₂ of one or more layers. A change of insulator was 1.31 eV off (root mean square), where 0.5 was allowed and predicting no change gives 1.28. The values were 1.0 eV off, and the worst, one each of TiO₂ and ZnO, 2.5 eV. Three changes of channel on silica were 0.95 eV off, against 0.57. Six conduction edges by internal photoemission were from 0.4 eV too low to 1.4 eV too high. These figures are from before hydrogen was tethered to the anions in the melt. The channel's gap, which the barrier for electrons subtracts, is unchecked, as are the density, the permittivity and the bonds.", "properties": {}}, "caveats": ["The barriers rest on the dipoles of the film's faces, which the potential and the assumed amount of hydrogen set, and the standard errors leave that out. The potential feels no long-range field, and nothing keeps a film unpolarised. So a stack's barriers are for the film's middle, between faces whose own can differ by 2 eV. An insulator that is grown on a sheet may meet it quite differently, and its screening of the sheet's gap isn't included.", "A stack has a gap if r²SCAN gives it over 0.3 eV at its one k-point. The others are averaged in, and the mean is unsound if they are the majority.", "By our own rule, a cell is partly crystallised if its cations' strongest Bragg peak is over half a perfect crystal's. Glassy ones have 0.15 to 0.4 of it, and some lie between.", "The hybrid's gaps of these glasses can miss those of real films by about 2 eV either way. Silica's is 9.9 eV against a measured 8.9 (Afanas'ev and Stesmans, 2000).", "The quick quench leaves defects in some films, such as molecules of water, or silicon with under four anions."], "against_photoemission": "This very pair wasn't compared. In the check's Al₂O₃ on monolayer WS₂, the barrier for holes is 0.32 eV above one group's measured value. Nitrogen moves the valence edge, and this design may miss by another amount.", "this_stack": {"electron_barrier_ev": 2.185, "hole_barrier_ev": 1.645, "r2scan_gap_at_one_k_point_ev": 2.02}, "mean_of_all_stacks": {"electron_barrier_ev": 2.027, "hole_barrier_ev": 1.811, "percent_with_a_gap": 100.0}, "partly_crystallised": false, "strongest_bragg_peak_of_the_cations": 0.185, "closest_pair_across_without_hydrogen": {"atoms": "S–O", "angstrom": 2.94}, "hydrogens_on_no_anion": 0, "oxygens_with_two_or_more_hydrogens": 0, "quench_ps": 13.8, "structure_from_learned_potential": {"lattice_angstrom": [[10.97, 0.0, 0.0], [-5.485, 9.5, 0.0], [0.0, 0.0, 26.318]], "sites_fractional": [["W", 0.1827, 0.6662, 0.0531], ["S", 0.85, 0.333, 0.9939], ["S", 0.8493, 0.333, 0.1125], ["W", 0.3497, 0.9997, 0.0531], ["S", 0.0161, 0.6665, 0.9937], ["S", 0.0162, 0.6664, 0.1125], ["W", 0.1804, 0.1639, 0.0531], ["S", 0.8498, 0.8333, 0.9937], ["S", 0.8493, 0.8331, 0.1125], ["W", 0.3502, 0.5025, 0.0528], ["S", 0.0164, 0.1666, 0.9938], ["S", 0.0167, 0.1667, 0.113], ["W", 0.5164, 0.8325, 0.0529], ["S", 0.1827, 0.4995, 0.9937], ["S", 0.1836, 0.5004, 0.1125], ["W", 0.5204, 0.3332, 0.0527], ["S", 0.1825, 0.9994, 0.9938], ["S", 0.1831, 0.0001, 0.1127], ["W", 0.6827, 0.6664, 0.053], ["S", 0.35, 0.3323, 0.9955], ["S", 0.3517, 0.3337, 0.1096], ["W", 0.8497, 0.9997, 0.0533], ["S", 0.5163, 0.6662, 0.9931], ["S", 0.5162, 0.6665, 0.1126], ["W", 0.6829, 0.1659, 0.053], ["S", 0.3494, 0.8326, 0.9937], ["S", 0.3498, 0.833, 0.1123], ["W", 0.8496, 0.4998, 0.0531], ["S", 0.5167, 0.1656, 0.9934], ["S", 0.5166, 0.1661, 0.1124], ["W", 0.016, 0.8329, 0.0532], ["S", 0.684, 0.5007, 0.9933], ["S", 0.6834, 0.5004, 0.1125], ["W", 0.0166, 0.333, 0.0534], ["S", 0.6834, 0.9993, 0.9935], ["S", 0.6827, 0.9995, 0.1124], ["O", 0.5164, 0.1936, 0.6529], ["O", 0.4567, 0.7791, 0.4046], ["Al", 0.9145, 0.4952, 0.6708], ["Al", 0.6893, 0.5023, 0.7923], ["N", 0.5418, 0.5248, 0.6806], ["O", 0.648, 0.9952, 0.4866], ["O", 0.9194, 0.0696, 0.2577], ["O", 0.0048, 0.983, 0.653], ["O", 0.0553, 0.6677, 0.6803], ["Al", 0.5026, 0.1399, 0.3622], ["O", 0.6271, 0.952, 0.844], ["O", 0.4848, 0.7184, 0.518], ["Sc", 0.4981, 0.6828, 0.3299], ["O", 0.7809, 0.9219, 0.782], ["Sc", 0.0202, 0.0247, 0.503], ["O", 0.4547, 0.0381, 0.7917], ["O", 0.5645, 0.9943, 0.6299], ["Al", 0.1561, 0.8302, 0.5766], ["O", 0.7392, 0.4096, 0.6558], ["O", 0.7923, 0.1545, 0.5639], ["O", 0.0596, 0.6848, 0.3547], ["O", 0.6577, 0.6449, 0.7767], ["O", 0.3207, 0.3972, 0.8866], ["O", 0.6636, 0.5877, 0.5719], ["O", 0.4438, 0.7473, 0.787], ["Al", 0.8024, 0.7095, 0.4437], ["N", 0.3516, 0.4471, 0.7867], ["O", 0.5654, 0.3904, 0.2644], ["O", 0.4124, 0.1757, 0.4081], ["Al", 0.5281, 0.5598, 0.6146], ["O", 0.9768, 0.755, 0.5994], ["Al", 0.0914, 0.5176, 0.5732], ["Al", 0.3568, 0.4337, 0.7137], ["O", 0.8549, 0.134, 0.6655], ["O", 0.2636, 0.1517, 0.2954], ["O", 0.3847, 0.8274, 0.6983], ["O", 0.0012, 0.4318, 0.6289], ["Sc", 0.1146, 0.1923, 0.257], ["O", 0.676, 0.3079, 0.5116], ["O", 0.2328, 0.4786, 0.5678], ["O", 0.7869, 0.6243, 0.3855], ["N", 0.2055, 0.138, 0.8003], ["Al", 0.8029, 0.0174, 0.7228], ["Sc", 0.3965, 0.3998, 0.2803], ["Sc", 0.534, 0.3922, 0.527], ["O", 0.9718, 0.4163, 0.5234], ["Al", 0.5262, 0.8383, 0.6613], ["Al", 0.6584, 0.485, 0.3306], ["Al", 0.0109, 0.5492, 0.4002], ["O", 0.0268, 0.4124, 0.3686], ["O", 0.6181, 0.0958, 0.3915], ["O", 0.125, 0.6583, 0.4461], ["Al", 0.3556, 0.6682, 0.5661], ["O", 0.2541, 0.9559, 0.6212], ["Sc", 0.7022, 0.1938, 0.6722], ["Sc", 0.1922, 0.0177, 0.3694], ["Al", 0.2265, 0.321, 0.5924], ["Sc", 0.0512, 0.2465, 0.4103], ["Al", 0.6697, 0.8538, 0.5108], ["Sc", 0.0121, 0.758, 0.7691], ["O", 0.9988, 0.8985, 0.3333], ["N", 0.8732, 0.6369, 0.4962], ["O", 0.9936, 0.1259, 0.7425], ["Sc", 0.4521, 0.6252, 0.4496], ["Sc", 0.4267, 0.2311, 0.7871], ["O", 0.907, 0.378, 0.7211], ["Sc", 0.2823, 0.7936, 0.3776], ["Al", 0.2778, 0.5694, 0.7807], ["O", 0.3579, 0.9812, 0.3379], ["O", 0.1834, 0.3354, 0.3116], ["O", 0.8522, 0.4153, 0.4275], ["Al", 0.6386, 0.0902, 0.8023], ["Sc", 0.8976, 0.0349, 0.6078], ["O", 0.8668, 0.1191, 0.3728], ["O", 0.2305, 0.9139, 0.4275], ["Sc", 0.0475, 0.3299, 0.6875], ["Al", 0.9197, 0.7116, 0.3362], ["O", 0.2015, 0.7272, 0.7696], ["Al", 0.4694, 0.5013, 0.8446], ["O", 0.3485, 0.2354, 0.4965], ["O", 0.7676, 0.2443, 0.8278], ["O", 0.1655, 0.1591, 0.4073], ["O", 0.9751, 0.134, 0.8509], ["O", 0.6738, 0.8588, 0.34], ["Al", 0.205, 0.4718, 0.3507], ["O", 0.6774, 0.0747, 0.7376], ["Al", 0.9537, 0.2434, 0.532], ["O", 0.3729, 0.2669, 0.7159], ["Al", 0.8434, 0.4525, 0.4929], ["Sc", 0.9188, 0.4082, 0.7979], ["O", 0.9891, 0.8727, 0.816], ["Sc", 0.6599, 0.9459, 0.4086], ["O", 0.4741, 0.6943, 0.6171], ["Al", 0.8373, 0.7156, 0.5554], ["O", 0.469, 0.0663, 0.5453], ["N", 0.2126, 0.7044, 0.5681], ["Sc", 0.1619, 0.1068, 0.7094], ["O", 0.2935, 0.6436, 0.3313], ["O", 0.6814, 0.7784, 0.4498], ["Sc", 0.7953, 0.2709, 0.3721], ["Al", 0.0153, 0.8262, 0.6656], ["O", 0.5544, 0.4006, 0.8372], ["N", 0.8315, 0.8851, 0.5436], ["Al", 0.3828, 0.864, 0.7663], ["O", 0.802, 0.6015, 0.2919], ["Sc", 0.8685, 0.9774, 0.3215], ["O", 0.5211, 0.491, 0.4654], ["O", 0.4686, 0.6067, 0.2578], ["N", 0.0645, 0.1812, 0.5637], ["O", 0.258, 0.4461, 0.4148], ["O", 0.1509, 0.9175, 0.5184], ["Al", 0.0744, 0.7868, 0.4666], ["Al", 0.5631, 0.3588, 0.6849], ["Al", 0.4344, 0.044, 0.6145], ["O", 0.411, 0.393, 0.5852], ["O", 0.8616, 0.7226, 0.7043], ["O", 0.6788, 0.8438, 0.689], ["Al", 0.6482, 0.1298, 0.5277], ["N", 0.2327, 0.5233, 0.7113], ["O", 0.5639, 0.6723, 0.8652], ["Sc", 0.3496, 0.0653, 0.483], ["Sc", 0.1759, 0.3032, 0.8309], ["O", 0.2058, 0.3, 0.6604], ["Al", 0.9661, 0.0143, 0.8019], ["Al", 0.2112, 0.677, 0.7025], ["Sc", 0.377, 0.3352, 0.419], ["O", 0.2637, 0.3382, 0.2142], ["O", 0.8694, 0.5599, 0.7991], ["O", 0.9715, 0.8693, 0.4436], ["Al", 0.6196, 0.7852, 0.8135], ["O", 0.6216, 0.3584, 0.7485], ["N", 0.49, 0.4917, 0.3509], ["O", 0.9571, 0.1663, 0.4732], ["O", 0.1163, 0.4539, 0.8161], ["O", 0.6476, 0.3114, 0.3437], ["Al", 0.689, 0.6885, 0.7115], ["O", 0.1339, 0.917, 0.7189], ["H", 0.2975, 0.3435, 0.1797], ["H", 0.3027, 0.1, 0.2792], ["H", 0.6434, 0.4484, 0.2423], ["H", 0.4242, 0.6237, 0.2293], ["H", 0.5669, 0.9265, 0.8734], ["H", 0.1855, 0.0481, 0.8195], ["H", 0.3304, 0.3737, 0.9212], ["H", 0.8899, 0.1384, 0.8563]]}, "structure_after_r2scan": {"lattice_angstrom": [[10.97, 0.0, 0.0], [-5.485, 9.5, 0.0], [0.0, 0.0, 26.318]], "sites_fractional": [["W", 0.2516, 0.6746, 0.0409], ["S", 0.9192, 0.341, 0.981], ["S", 0.9184, 0.3407, 0.1003], ["W", 0.4187, 0.0081, 0.0408], ["S", 0.0851, 0.6744, 0.9811], ["S", 0.0849, 0.6744, 0.1005], ["W", 0.2508, 0.1731, 0.0412], ["S", 0.9176, 0.84, 0.981], ["S", 0.9182, 0.8408, 0.1004], ["W", 0.4187, 0.5091, 0.041], ["S", 0.0851, 0.1742, 0.9814], ["S", 0.0839, 0.1736, 0.1005], ["W", 0.5855, 0.8406, 0.0407], ["S", 0.2521, 0.5093, 0.9815], ["S", 0.2518, 0.5085, 0.1008], ["W", 0.5876, 0.3406, 0.0412], ["S", 0.2515, 0.0077, 0.9811], ["S", 0.2514, 0.007, 0.1007], ["W", 0.7512, 0.6738, 0.0411], ["S", 0.4209, 0.3407, 0.983], ["S", 0.4198, 0.3411, 0.0999], ["W", 0.918, 0.0071, 0.0406], ["S", 0.5854, 0.6741, 0.9813], ["S", 0.5851, 0.6747, 0.1009], ["W", 0.7519, 0.1736, 0.0406], ["S", 0.4186, 0.8412, 0.9811], ["S", 0.4189, 0.8413, 0.1004], ["W", 0.9188, 0.5078, 0.0407], ["S", 0.5856, 0.1741, 0.9809], ["S", 0.5861, 0.1735, 0.1006], ["W", 0.0848, 0.8408, 0.0408], ["S", 0.7521, 0.5076, 0.9811], ["S", 0.7529, 0.5079, 0.1007], ["W", 0.0858, 0.3416, 0.0409], ["S", 0.7518, 0.0069, 0.9807], ["S", 0.7519, 0.0073, 0.1003], ["O", 0.4953, 0.1826, 0.6593], ["O", 0.4472, 0.7861, 0.4066], ["Al", 0.8904, 0.4856, 0.6754], ["Al", 0.6651, 0.4894, 0.7974], ["N", 0.5192, 0.5149, 0.6848], ["O", 0.6336, 0.9964, 0.4904], ["O", 0.9294, 0.0956, 0.2703], ["O", 0.9761, 0.9715, 0.6588], ["O", 0.0294, 0.6585, 0.6849], ["Al", 0.4866, 0.1477, 0.3668], ["O", 0.6029, 0.9412, 0.8498], ["O", 0.4647, 0.7191, 0.5225], ["Sc", 0.4957, 0.7014, 0.3334], ["O", 0.7584, 0.9101, 0.7874], ["Sc", 0.0178, 0.0305, 0.5138], ["O", 0.4305, 0.028, 0.7971], ["O", 0.5462, 0.9859, 0.6341], ["Al", 0.136, 0.8234, 0.5825], ["O", 0.7155, 0.4022, 0.6607], ["O", 0.7728, 0.1528, 0.5676], ["O", 0.0504, 0.6881, 0.3574], ["O", 0.6291, 0.6302, 0.7827], ["O", 0.2967, 0.3762, 0.8889], ["O", 0.6402, 0.5786, 0.5725], ["O", 0.4213, 0.7382, 0.7903], ["Al", 0.7944, 0.7224, 0.4467], ["N", 0.3235, 0.4363, 0.7888], ["O", 0.5608, 0.4054, 0.2578], ["O", 0.3924, 0.1881, 0.4103], ["Al", 0.5115, 0.5523, 0.6184], ["O", 0.9544, 0.7478, 0.6038], ["Al", 0.0699, 0.5129, 0.5782], ["Al", 0.3311, 0.4242, 0.7163], ["O", 0.8304, 0.1257, 0.672], ["O", 0.2563, 0.1559, 0.2986], ["O", 0.3625, 0.8208, 0.702], ["O", 0.9769, 0.423, 0.633], ["Sc", 0.1233, 0.2053, 0.2581], ["O", 0.6529, 0.3059, 0.5124], ["O", 0.21, 0.4714, 0.5717], ["O", 0.781, 0.6396, 0.3886], ["N", 0.1789, 0.1248, 0.8049], ["Al", 0.7801, 0.0083, 0.7292], ["Sc", 0.4045, 0.4463, 0.2664], ["Sc", 0.4938, 0.3789, 0.5269], ["O", 0.9511, 0.4136, 0.5273], ["Al", 0.5049, 0.8297, 0.666], ["Al", 0.6454, 0.4825, 0.3231], ["Al", 0.0005, 0.5528, 0.4026], ["O", 0.0156, 0.419, 0.3668], ["O", 0.6035, 0.1059, 0.3962], ["O", 0.1137, 0.6626, 0.4488], ["Al", 0.3357, 0.6613, 0.5716], ["O", 0.2363, 0.954, 0.625], ["Sc", 0.6801, 0.1873, 0.6797], ["Sc", 0.183, 0.0276, 0.3709], ["Al", 0.2056, 0.3158, 0.5983], ["Sc", 0.0429, 0.2671, 0.4166], ["Al", 0.6527, 0.853, 0.5157], ["Sc", 0.9887, 0.7473, 0.7745], ["O", 0.9915, 0.9011, 0.3367], ["N", 0.8582, 0.6392, 0.4978], ["O", 0.9714, 0.1177, 0.748], ["Sc", 0.432, 0.6301, 0.4541], ["Sc", 0.4019, 0.2182, 0.7914], ["O", 0.8817, 0.3678, 0.7255], ["Sc", 0.2703, 0.8008, 0.3804], ["Al", 0.2525, 0.5615, 0.7837], ["O", 0.3464, 0.9877, 0.3425], ["O", 0.2025, 0.3812, 0.2973], ["O", 0.8433, 0.4161, 0.4302], ["Al", 0.6147, 0.0807, 0.8089], ["Sc", 0.868, 0.0247, 0.6145], ["O", 0.8531, 0.1337, 0.3825], ["O", 0.2134, 0.9188, 0.4303], ["Sc", 0.0251, 0.3227, 0.6923], ["Al", 0.91, 0.7147, 0.3392], ["O", 0.1792, 0.718, 0.7734], ["Al", 0.4438, 0.4917, 0.8453], ["O", 0.3004, 0.2071, 0.5075], ["O", 0.744, 0.2339, 0.8345], ["O", 0.148, 0.1842, 0.3901], ["O", 0.9495, 0.1229, 0.8553], ["O", 0.6759, 0.8724, 0.3461], ["Al", 0.1914, 0.4855, 0.3446], ["O", 0.6544, 0.0649, 0.7443], ["Al", 0.9367, 0.2409, 0.538], ["O", 0.3505, 0.2551, 0.7206], ["Al", 0.8234, 0.4516, 0.4956], ["Sc", 0.8931, 0.3971, 0.8028], ["O", 0.9635, 0.8591, 0.8223], ["Sc", 0.6492, 0.9569, 0.4139], ["O", 0.4559, 0.6861, 0.6216], ["Al", 0.8162, 0.7096, 0.5587], ["O", 0.4531, 0.0637, 0.55], ["N", 0.1943, 0.6988, 0.5753], ["Sc", 0.1389, 0.0962, 0.7141], ["O", 0.2899, 0.6619, 0.3307], ["O", 0.6614, 0.7754, 0.4547], ["Sc", 0.7809, 0.2763, 0.373], ["Al", 0.9854, 0.8137, 0.671], ["O", 0.5274, 0.3888, 0.8414], ["N", 0.813, 0.8809, 0.5489], ["Al", 0.3603, 0.8554, 0.7702], ["O", 0.8026, 0.6004, 0.2934], ["Sc", 0.8762, 0.998, 0.3329], ["O", 0.4747, 0.4739, 0.4639], ["O", 0.4832, 0.6542, 0.2561], ["N", 0.0391, 0.175, 0.5734], ["O", 0.2508, 0.464, 0.4085], ["O", 0.134, 0.9074, 0.5235], ["Al", 0.058, 0.7884, 0.4697], ["Al", 0.5401, 0.349, 0.6901], ["Al", 0.4167, 0.0372, 0.6192], ["O", 0.3891, 0.3879, 0.5888], ["O", 0.835, 0.7109, 0.7106], ["O", 0.656, 0.8348, 0.6946], ["Al", 0.631, 0.1313, 0.5314], ["N", 0.2092, 0.5168, 0.7142], ["O", 0.5315, 0.6601, 0.8694], ["Sc", 0.3296, 0.0595, 0.4885], ["Sc", 0.1489, 0.2923, 0.8327], ["O", 0.1879, 0.2956, 0.6663], ["Al", 0.9454, 0.0032, 0.8073], ["Al", 0.1877, 0.6703, 0.7057], ["Sc", 0.368, 0.3578, 0.4015], ["O", 0.2751, 0.3196, 0.2067], ["O", 0.845, 0.5493, 0.8042], ["O", 0.9614, 0.883, 0.4493], ["Al", 0.5948, 0.776, 0.8183], ["O", 0.599, 0.3455, 0.7537], ["N", 0.4871, 0.5033, 0.3425], ["O", 0.9637, 0.1737, 0.4801], ["O", 0.0916, 0.4449, 0.8193], ["O", 0.6286, 0.3128, 0.343], ["Al", 0.6629, 0.6774, 0.7175], ["O", 0.1074, 0.9056, 0.7234], ["H", 0.313, 0.3118, 0.1745], ["H", 0.2938, 0.1063, 0.2798], ["H", 0.6404, 0.4444, 0.2351], ["H", 0.4558, 0.695, 0.2294], ["H", 0.5356, 0.9107, 0.8771], ["H", 0.1668, 0.0395, 0.8252], ["H", 0.3219, 0.3177, 0.9083], ["H", 0.8634, 0.1269, 0.859]]}, "definitions": "The barrier for holes is the channel's valence edge less the insulator's, and that for electrons is the insulator's conduction edge less the channel's. By our own rule, the glass's valence edge passes over one filled level for every 20 anions, which in oxides usually puts it 0.2 to 0.7 eV under the highest, and with nitrogen can put it further. Its conduction edge passes over up to as many empty levels that are spread over fewer than ten atoms.", "run_times": ["r²SCAN and HSE06 on the channel in our DFT code, 2 runs (3 to 12 atoms): 22 to 28 s each on 16 vCPUs (AMD EPYC, Intel Xeon).", "melt, quench and vibrations of the glass with PET-MAD, 6 runs (119 atoms): 2,508 to 2,598 s each on 4 vCPUs (AMD EPYC).", "r²SCAN relaxation of the glass in our DFT code, 6 runs (119 atoms): 114 to 399 s each on 16 vCPUs (AMD EPYC).", "levels of the glass in our DFT code, once with HSE06 and twice with dielectric-dependent PBE0, 6 runs (119 atoms): 229 to 362 s each on 16 vCPUs (AMD EPYC).", "melt and quench of the film with PET-MAD, 16 runs (145 atoms): 1,000 to 2,717 s each on 4 vCPUs (AMD EPYC, Intel Xeon).", "relaxation of the sheet on the film with PET-MAD and D3, 16 runs (181 atoms): 473 to 828 s each on 4 vCPUs (AMD EPYC).", "r²SCAN+rVV10 relaxation of the stack in our DFT code, 16 runs (181 atoms): 80 to 136 s each on 16 vCPUs (AMD EPYC, Intel Xeon)."]}